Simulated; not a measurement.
{"formula": "La3MoO7", "space_group": "Cmcm", "property": "phonon spectrum", "method": {"name": "harmonic phonons by finite displacements in r²SCAN+U", "program": "Our DFT code for the forces and phonopy 4.13 for the interpolation, with our own scripts for the force constants and sums", "known_error": "In our tests of r²SCAN, 11 of 136 crystals with a measured structure had an imaginary mode, and in 7 crystals whose lowest mode was at 20i to 73i cm⁻¹, VASP's lay within 9 cm⁻¹ of it."}, "notes": ["The force constants are from frozen waves at 6 distinct wavevectors, on a superlattice that is at least 13 Å across.", "The LO–TO splitting is from Born charges and ε∞ found by perturbation theory in our DFT code with PBEsol+U, on the crystal as relaxed in PBEsol+U, with a U of 4.38 eV on Mo, so the longitudinal modes and the highest frequency are less sure than the rest.", "The zone's boundary is listed only where a wave doubles the cell.", "The dispersion's lines are in the reciprocal axes of the conventional cell, and run from Γ up to the wave that doubles the primitive cell. A point with * is interpolated, which is least sure for the lowest branches, and can make a real mode imaginary. At ζ = 0 the longitudinal modes have their shift for that direction.", "A negative frequency is an imaginary one.", "Wavevectors q are in the reciprocal axes of the conventional cell. After ≡ comes the shortest equivalent one.", "The remaining notes are on the crystal's structure and ground state.", "The gap in r²SCAN+U may be too narrow, but a U on Mo or W can also open a gap in a crystal that is really a metal.", "r²SCAN+U can choose the wrong magnetic order, or give one to a crystal that really has none.", "A U can give moments to a compound with one d electron that really has none, as it does the metal SrVO₃, and VO₂, whose ions really pair."], "caution": "Some of these results are doubtful; see the notes after them.", "structure": {"cell": {"a": 7.719, "b": 10.992, "c": 7.814}, "sites": [["La", "4a", 0, 0, 0], ["La", "8g", 0.2332, 0.2674, 0.25], ["Mo", "4b", 0, 0.5, 0], ["O", "4c", 0, 0.133, 0.25], ["O", "4c", 0, 0.4411, 0.25], ["O", "4c", 0, 0.871, 0.25], ["O", "16h", 0.189, 0.3812, 0.527]], "relaxed_in": "r²SCAN+U (U = 2.7 eV on Mo)", "starting_structure": "a calculated one from the Alexandria database"}, "values": {"has_imaginary_modes": true, "most_imaginary_frequency_cm-1": -283, "most_imaginary_at": "q = (1, 0, 0) ≡ (0, 1, 0)", "highest_frequency_cm-1": 731, "optical_frequencies_at_gamma_cm-1": [-220, -44, 30, 36, 75, 83, 89, 103, 107, 111, 122, 129, 143, 145, 148, 152, 160, 164, 180, 185, 191, 192, 210, 221, 224, 230, 245, 246, 259, 260, 264, 280, 289, 292, 292, 305, 309, 313, 331, 339, 347, 355, 358, 365, 368, 374, 374, 384, 395, 421, 424, 435, 438, 455, 473, 511, 518, 528, 537, 540, 574, 698, 731], "frequencies_at_zone_boundary_cm-1": {"q = (1, 0, 0) ≡ (0, 1, 0)": [-283, -152, 37, 47, 73, 83, 89, 91, 94, 94, 95, 100, 105, 107, 120, 124, 124, 132, 137, 143, 163, 165, 167, 186, 195, 199, 217, 219, 230, 236, 236, 248, 248, 254, 266, 274, 289, 305, 313, 321, 328, 343, 347, 350, 353, 363, 368, 372, 379, 380, 386, 411, 435, 445, 459, 466, 467, 503, 520, 523, 525, 541, 633, 636, 700, 730], "q = (1/2, 1/2, 0)": [-246, -98, 52, 57, 65, 66, 77, 97, 98, 101, 111, 114, 117, 128, 130, 132, 140, 144, 148, 152, 160, 179, 182, 195, 203, 210, 215, 227, 234, 241, 243, 256, 274, 274, 277, 285, 294, 304, 310, 311, 320, 327, 332, 356, 362, 362, 367, 376, 377, 384, 395, 405, 410, 434, 444, 448, 501, 518, 518, 522, 527, 538, 571, 665, 699, 730], "q = (1, 0, 1/2) ≡ (0, 1, 1/2)": [-234, -234, 42, 42, 82, 82, 90, 90, 105, 105, 107, 107, 118, 118, 126, 126, 126, 126, 139, 139, 181, 181, 186, 186, 200, 200, 215, 215, 225, 225, 246, 246, 254, 254, 291, 291, 303, 303, 307, 307, 334, 334, 343, 343, 357, 357, 374, 374, 380, 380, 398, 398, 399, 399, 476, 476, 500, 500, 523, 523, 566, 566, 595, 595, 721, 721], "q = (1/2, 1/2, 1/2)": [-189, -189, 59, 59, 80, 80, 92, 92, 96, 96, 118, 118, 124, 124, 142, 142, 144, 144, 168, 168, 171, 171, 190, 190, 193, 193, 215, 215, 226, 226, 248, 248, 276, 276, 288, 288, 301, 301, 320, 320, 329, 329, 338, 338, 358, 358, 365, 365, 381, 381, 402, 402, 403, 403, 462, 462, 504, 504, 519, 519, 552, 552, 603, 603, 720, 720], "q = (0, 0, 1/2)": [-122, -122, 38, 38, 70, 70, 73, 73, 100, 100, 110, 110, 125, 125, 146, 146, 154, 154, 162, 162, 165, 165, 188, 188, 203, 203, 222, 222, 224, 224, 249, 249, 266, 266, 288, 288, 305, 305, 319, 319, 324, 324, 345, 345, 364, 364, 370, 370, 375, 375, 395, 395, 425, 425, 464, 464, 490, 490, 511, 511, 552, 552, 572, 572, 719, 719]}, "dispersion_cm-1": {"(ζ, 0, 0)": {"ζ = 0": [-220, -44, 0, 0, 0, 30, 50, 75, 83, 89, 107, 111, 122, 129, 139, 143, 145, 148, 160, 164, 180, 185, 185, 191, 192, 210, 221, 225, 231, 245, 246, 259, 263, 264, 280, 289, 292, 292, 305, 309, 317, 331, 339, 355, 358, 365, 368, 374, 374, 384, 395, 420, 424, 428, 435, 455, 473, 511, 512, 518, 528, 537, 574, 648, 698, 731], "ζ = 1/2*": [-247, -136, 60, 61, 62, 64, 87, 91, 93, 102, 103, 110, 116, 119, 130, 135, 141, 149, 154, 166, 168, 171, 176, 182, 185, 204, 211, 214, 239, 241, 250, 256, 271, 277, 278, 282, 298, 307, 316, 317, 328, 337, 340, 350, 356, 363, 364, 367, 374, 378, 399, 412, 413, 439, 439, 444, 493, 509, 520, 524, 533, 539, 606, 647, 699, 730], "ζ = 1": [-283, -152, 37, 47, 73, 83, 89, 91, 94, 94, 95, 100, 105, 107, 120, 124, 124, 132, 137, 143, 163, 165, 167, 186, 195, 199, 217, 219, 230, 236, 236, 248, 248, 254, 266, 274, 289, 305, 313, 321, 328, 343, 347, 350, 353, 363, 368, 372, 379, 380, 386, 411, 435, 445, 459, 466, 467, 503, 520, 523, 525, 541, 633, 636, 700, 730]}, "(0, ζ, 0)": {"ζ = 0": [-220, -44, 0, 0, 0, 30, 36, 83, 84, 89, 103, 107, 111, 122, 129, 143, 148, 152, 160, 164, 180, 185, 191, 191, 202, 210, 225, 231, 231, 245, 246, 259, 260, 265, 289, 292, 292, 305, 309, 313, 331, 332, 339, 347, 355, 359, 365, 368, 374, 384, 395, 420, 421, 435, 438, 455, 473, 507, 511, 518, 537, 540, 574, 625, 698, 731], "ζ = 1/2*": [-194, -166, 36, 48, 52, 54, 80, 88, 89, 90, 105, 107, 112, 120, 121, 134, 136, 143, 158, 160, 166, 176, 179, 186, 199, 201, 209, 219, 233, 233, 244, 251, 255, 256, 259, 283, 288, 302, 316, 324, 326, 328, 347, 347, 358, 359, 360, 376, 380, 386, 396, 417, 421, 422, 454, 461, 489, 490, 519, 519, 530, 536, 613, 630, 699, 730], "ζ = 1": [-283, -152, 37, 47, 73, 83, 89, 91, 94, 94, 95, 100, 105, 107, 120, 124, 124, 132, 137, 143, 163, 165, 167, 186, 195, 199, 217, 219, 230, 236, 236, 248, 248, 254, 266, 274, 289, 305, 313, 321, 328, 343, 347, 350, 353, 363, 368, 372, 379, 380, 386, 411, 435, 445, 459, 466, 467, 503, 520, 523, 525, 541, 633, 636, 700, 730]}, "(0, 0, ζ)": {"ζ = 0": [-220, -44, 0, 0, 0, 30, 36, 75, 83, 96, 103, 107, 116, 122, 129, 143, 145, 148, 152, 160, 164, 180, 185, 192, 210, 211, 221, 225, 231, 245, 257, 260, 264, 280, 283, 292, 292, 305, 309, 313, 331, 339, 347, 355, 358, 365, 368, 374, 374, 383, 384, 421, 424, 435, 438, 455, 473, 496, 511, 528, 537, 540, 574, 588, 698, 731], "ζ = 1/4*": [-190, -69, 29, 38, 39, 45, 68, 83, 89, 99, 105, 105, 114, 131, 141, 144, 148, 151, 154, 159, 166, 168, 184, 193, 208, 214, 215, 218, 233, 248, 255, 257, 265, 268, 274, 292, 298, 307, 315, 318, 319, 340, 346, 348, 362, 364, 368, 373, 374, 379, 388, 410, 423, 430, 447, 472, 472, 498, 508, 519, 543, 552, 567, 584, 705, 729], "ζ = 1/2": [-122, -122, 38, 38, 70, 70, 73, 73, 100, 100, 110, 110, 125, 125, 146, 146, 154, 154, 162, 162, 165, 165, 188, 188, 203, 203, 222, 222, 224, 224, 249, 249, 266, 266, 288, 288, 305, 305, 319, 319, 324, 324, 345, 345, 364, 364, 370, 370, 375, 375, 395, 395, 425, 425, 464, 464, 490, 490, 511, 511, 552, 552, 572, 572, 719, 719]}}, "density_of_states": {"bin_width_cm-1": 40, "percent_of_modes": [1, 6, 10, 10, 8, 7, 7, 8, 8, 10, 4, 3, 5, 3, 2, 1, 0, 2, 2], "percent_imaginary": 3.0}, "mean_frequency_cm-1": null, "zero_point_energy_meV_per_atom": null, "vibrational_entropy_J_per_K_mol_atoms": null, "isochoric_heat_capacity_J_per_K_mol_atoms": null}, "ground_state": {"method": "r²SCAN+U", "program": "our DFT code", "energy_above_hull_meV_per_atom": 19, "magnetic_order": "antiferromagnetic"}, "notes_on_the_results": {"notes": ["There are imaginary modes at 6 of the 6 wavevectors that were calculated. The lowest calculated mode is 283i cm⁻¹ at the zone-boundary point q = (1, 0, 0) ≡ (0, 1, 0). It has 93% of its kinetic energy on O. O moves furthest. So the crystal, as calculated, would distort at 0 K.", "The optical frequencies at Γ are without the shift of the longitudinal modes, which takes none above the highest.", "The sums over the modes don't count as values, since they need every mode to be real. With every imaginary mode, which is 3.0% of all, taken as a real one of the same size, the sums over the zone give a mean frequency of 288 cm⁻¹, a zero-point energy of 53.6 meV per atom, and at 298 K an entropy of 23.8 and a heat capacity of 20.7 J/(K·mol of atoms). The lowest gap in the spectrum runs from 665 to 698 cm⁻¹.", "The forces are those of its calculated antiferromagnetic order at 0 K.", "The remaining notes are on the crystal's structure and ground state.", "The crystal lies 19 meV per atom above another structure of this formula, one from the Materials Project in space group P2_12_12_1."]}, "run_times": {"this_property": ["Our DFT code, r²SCAN+U single point, 93 runs (spin-polarised): from 36 s (44 atoms, 32 k-points) to 3.0 min (88 atoms, 16 k-points) on 16 vCPUs (AMD EPYC), summing to 3.1 h.", "Our DFT code, PBEsol+U single point, 3 runs (44 atoms, spin-polarised): from 14 s (3×3×3 k-mesh) to 31 s (72 k-points) on 16 vCPUs (AMD EPYC), summing to 61 s.", "Our DFT code, PBEsol+U search for the lowest filling of the orbitals (44 atoms, 4 k-points, spin-polarised, light settings): 5.5 min on 4 vCPUs (AMD EPYC).", "Our DFT code, PBEsol+U relaxation (44 atoms, 3×3×3 k-mesh, spin-polarised, 5 steps): 33 s on 16 vCPUs (AMD EPYC).", "Our DFT code, PBEsol+U single point with band energies, 3 runs (44 atoms, 72 k-points, spin-polarised): from 31 s (bands at 6 k-points) to 94 s (bands at 54 k-points) on 16 vCPUs (AMD EPYC), summing to 2.8 min.", "Our DFT code, PBEsol+U DFPT permittivity and Born charges with their ground state (44 atoms, 36 k-points, 144-point k-mesh for the field's response in a reduced basis, spin-polarised): 12 min on 32 vCPUs (AMD EPYC).", "phonopy, phonon spectrum and thermal properties from given force constants (22 atoms): 4 s on 4 vCPUs (AMD EPYC).", "phonopy, phonon density of states from given force constants (22 atoms): 3 s on 4 vCPUs (AMD EPYC).", "phonopy, phonon dispersion from given force constants (22 atoms): 2 s on 4 vCPUs (AMD EPYC).", "Together these used 57 vCPU-hours."]}}